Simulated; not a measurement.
{"formula": "Fe8Ni2Ge", "space_group": "C2/m", "property": "magnetic ground state among collinear orders", "method": {"name": "r²SCAN", "program": "dft", "known_error": "On metals of V to Ni other than oxides and halides in our tests, it told rightly whether a magnet has a net moment or is an antiferromagnet in 82 of 96, made strong magnets' net moments 14% too large on average, and gave moments to 13 of 22 that have no magnetic order. Its competing phases and elements may have used any of our builds. Put on one zero, their energies agreed within 0.13 meV per atom in nine of ten, but about one magnetic run in fifty ended in another state."}, "notes": ["The moments are spins alone, and a site's is that within a sphere whose radius is about 0.4 of its atom's shortest bond.", "A label such as Fe1 counts that element's sites, in the structure's order.", "Moments that are too large can reverse the polarisation's sign, as they do in iron.", "r²SCAN puts the magnetic metals Cr, Fe and Co too low in energy beside many of their compounds, so one that has been made can seem unstable, most of all where that element is among its competing phases.", "In our tests r²SCAN made most magnetic metals' net moments too large, a few by over half. A weak moment can be several times too large, and even a large one may not be real."], "caution": "Some of these results are doubtful; see the notes after them.", "values": {"magnetic_order": "ferromagnetic", "kind_of_order_is_decided_in_this_method": true, "net_moment_μB_per_formula_unit": 23.1, "magnetisation_T": 2.07, "site_moments_μB": {"Fe1": 2.87, "Fe2": 2.89, "Fe3": 2.8, "Fe4": 2.74, "Ni": 0.83, "Ge": -0.1}, "spin_polarisation_at_fermi_level_percent": -48, "list_of_orders": [{"order": "parallel spins", "energy_meV_per_magnetic_atom": 0}, {"order": "spins opposed in none of the Fe1–Fe3 pairs at 2.47 Å, all of the Fe2–Fe2 pairs at 2.48 Å, none of the Fe2–Fe4 pairs at 2.49 Å, none of the Fe1–Fe4 pairs at 2.49 Å and none of the Fe1–Fe2 pairs at 2.78 Å", "energy_meV_per_magnetic_atom": 81}, {"order": "spins opposed in none of the Fe1–Fe3 pairs at 2.47 Å, none of the Fe2–Fe2 pairs at 2.48 Å, none of the Fe2–Fe4 pairs at 2.49 Å, half of the Fe1–Fe4 pairs at 2.49 Å and none of the Fe1–Fe2 pairs at 2.78 Å", "energy_meV_per_magnetic_atom": 82}, {"order": "spins opposed in all of the Fe1–Fe3 pairs at 2.47 Å, none of the Fe2–Fe2 pairs at 2.48 Å, none of the Fe2–Fe4 pairs at 2.49 Å, none of the Fe1–Fe4 pairs at 2.49 Å and none of the Fe1–Fe2 pairs at 2.78 Å", "energy_meV_per_magnetic_atom": 89}]}, "structure": {"cell": {"a": 14.213, "b": 3.076, "c": 6.177, "beta": 105.98}, "sites": [["Fe", "4i", 0.0919, 0, 0.4483], ["Fe", "4i", 0.1822, 0, 0.9089], ["Fe", "4i", 0.3574, 0, 0.811], ["Fe", "4i", 0.4532, 0, 0.2786], ["Ni", "4i", 0.2755, 0, 0.3652], ["Ge", "2a", 0, 0, 0]], "relaxed_in": "r²SCAN", "starting_structure": "a calculated one from the Alexandria database"}, "ground_state": {"method": "r²SCAN", "program": "dft", "energy_above_hull_meV_per_atom": 59}, "notes_on_the_results": {"notes": ["By their coarse meshes of k-points, the list's energies can be several meV off.", "The polarisation is averaged over about 0.1 eV, and is negative since it favours the minority spin.", "This is the lowest state found from 44 collinear starts. The list's distances and energies, per Fe or Ni atom, are from rougher runs with fewer k-points, on the structure relaxed from parallel spins. With the two compared states relaxed and with the full k-points, the best other state of this shape lies 76 meV per Fe or Ni atom higher. The list leaves out further states, from +106 up."]}}